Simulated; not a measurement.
{"formula": "Rb2MnHf2Se6", "space_group": "C2/m", "property": "Bader charges", "method": {"name": "r²SCAN+rVV10, with Bader's analysis of the density", "program": "our DFT code", "known_error": "In our tests on over 100 crystals, our DFT code's and VASP's mean charges of an element differed by 0.01 e in the median, and by about 0.3 e at most, in perchlorates, where our DFT code's match a calculation with all the electrons."}, "notes": ["A Bader charge is not an oxidation state: in a salt it's usually smaller, and in an alloy it also counts how the atoms share the space.", "Our own script averages the atoms' charges, and gives any maximum of the density on a bond between two like atoms of a non-metal or metalloid to those atoms.", "The values leave out spin–orbit coupling.", "The remaining notes are on the crystal's structure and ground state.", "Without a U, the gap in r²SCAN+rVV10 of a compound with moments on an open d shell can be several times too narrow.", "r²SCAN+rVV10 can choose the wrong magnetic order, or give one to a crystal that really has none."], "values": {"mean_charges_e": {"Rb": 0.81, "Mn": 1.2, "Hf": 2.13, "Se": -1.18}, "mean_basin_volumes_Å3": {"Rb": 28.3, "Mn": 12.6, "Hf": 13.2, "Se": 34.6}}, "structure": {"cell": {"a": 6.711, "b": 11.601, "c": 8.344, "beta": 105.1}, "sites": [["Rb", "4g", 0, 0.1642, 0], ["Mn", "2c", 0, 0, 0.5], ["Hf", "4h", 0, 0.333, 0.5], ["Se", "4i", 0.2826, 0, 0.3122], ["Se", "8j", 0.231, 0.1687, 0.6865]], "relaxed_in": "r²SCAN+rVV10", "starting_structure": "a calculated one from the Alexandria database"}, "ground_state": {"method": "r²SCAN+rVV10", "program": "our DFT code", "energy_above_hull_meV_per_atom": 0, "magnetic_order": "antiferromagnetic"}, "notes_on_the_results": {"notes": ["The basins leave out 3% of the cell, where the density is under 0.001 electrons per bohr³."]}, "run_times": {"this_property": ["Our DFT code, r²SCAN+rVV10 single point with Bader charges (22 atoms, 72 k-points, spin-polarised): 47 s on 16 vCPUs (AMD EPYC)."]}}